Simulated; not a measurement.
{"formula": "Sr5Au2Bi", "space_group": "I4/mcm", "property": "magnetic ground state among collinear orders", "method": {"name": "r²SCAN", "program": "dft", "known_error": "On metals with no moment on V to Ni or in an f shell in our tests, it told rightly whether a magnet has a net moment or is an antiferromagnet in 4 of 7, gave moments to 7 of 18 that have no magnetic order, and made weak magnets' moments several times too large. Its competing phases and elements may have used any of our builds. Put on one zero, their energies agreed within 0.13 meV per atom in nine of ten, but about one magnetic run in fifty ended in another state."}, "notes": ["The values with spin–orbit coupling rest on a further run, with no atom moved and the spins started along c. All the others leave it out.", "The polarisation is averaged over about 0.1 eV."], "caution": "Some of these results are doubtful; see the notes after them.", "structure": {"cell": {"a": 8.489, "c": 15.583}, "sites": [["Sr", "4c", 0, 0, 0], ["Sr", "16l", 0.1688, 0.6688, 0.1376], ["Au", "8h", 0.3763, 0.8763, 0], ["Bi", "4a", 0, 0, 0.25]], "relaxed_in": "r²SCAN", "starting_structure": "a calculated one, made by putting other elements into a structure from the Materials Project or the Crystallography Open Database and relaxing it with the learned potential PET-OMat"}, "values": {"magnetic_order": "ferromagnetic", "kind_of_order_is_decided_in_this_method": true, "net_moment_μB_per_formula_unit": 0.4, "magnetisation_T": 0.016, "spin_polarisation_at_fermi_level_percent": 19, "with_spin_orbit": {"net_spin_moment_μB_per_formula_unit": 0.37}, "without_it_on_the_same_k_points": {"net_spin_moment_μB_per_formula_unit": 0.4}, "list_of_orders": [{"order": "parallel spins", "energy_meV_per_magnetic_atom": 0}, {"order": "no moments", "energy_meV_per_magnetic_atom": 8.9}]}, "ground_state": {"method": "r²SCAN", "program": "dft", "energy_above_hull_meV_per_atom": 23}, "notes_on_the_results": {"notes": ["By their coarse meshes of k-points, the list's energies can be several meV off.", "The moment lies between the atoms. DFT often gives a metal weak moments that the real one lacks, so this one's may not be real.", "This is the lowest state found from seven collinear starts. The list's distances and energies, per magnetic atom, are from rougher runs with fewer k-points, on the structure relaxed from parallel spins. With the two compared states relaxed and with the full k-points, the best other state lies 8.5 meV per magnetic atom higher. Most of the moment lies outside the spheres of the atoms that count as magnetic, so these energies aren't couplings between those atoms' spins. The atoms that count as magnetic here are 4/5 of the Sr and all of the Bi."]}}